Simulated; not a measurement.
{"material": "amorphous Y₀.₈Sr₀.₂O₁.₀₂N₀.₂₅ on GaN", "family": "amorphous insulators on GaN and silicon carbide", "design": {"channel": "GaN", "host": "Y", "guest": "Sr", "share": 0.2, "nitrogen": 0.2}, "what": "one cell of amorphous Y₀.₈Sr₀.₂O₁.₀₂N₀.₂₅", "formula": "Sr9Y35N11O45", "method": "Quenched from the melt with the learned potential PET-MAD, which also gave the vibrations, and relaxed with its cell in r²SCAN (our DFT code). The gap with vibrations is from one snapshot, so its difference from the gap at rest is noisy. A gap is at Γ. It passes over one filled level for every 20 anions, and up to as many empty ones that are spread over fewer than ten atoms. The optical permittivity is from r²SCAN in VASP.", "check_against_measurements": {"summary": "Barriers for holes were compared with 18 photoemission values from three groups, mostly of simple oxides on GaN. A change of insulator within one group's values was 0.63 eV off, against 1.03 eV for predicting no change, but among the metal oxides alone it was hardly better than predicting no change. Barriers for electrons failed the same check (1.6 eV off, no better than no change), and oxynitrides, the interface's own dipole and the other properties are unchecked.", "properties": {"barrier for holes": {"bar": "missed, with an error in a change of 0.63 eV, where 0.5 was allowed and predicting no change gives 1.03", "least_change_taken_as_resolved": "0.65 eV"}}, "failed": {"barrier for electrons": "an error in a change of 1.63 eV, against a bar of 0.50 and 1.60 for predicting no change"}}, "known_limit": "Against 12 measured cases on GaN and SiC, ten of this method's conduction edges were within about 0.8 eV, as often high as low. MgO's was about 3 eV too low, and that of an oxide of Al and Ti 1.5 eV too high. So a change in the barrier for electrons between insulators was no better than predicting none.", "caveats": ["By our own rule, a cell is partly crystallised if its cations' strongest Bragg peak is over half a perfect crystal's. Glassy ones have 0.15 to 0.4 of it, and some lie between.", "The hybrid's gaps of these glasses can miss those of real films by about 2 eV either way. Silica's is 9.9 eV against a measured 8.9 (Afanas'ev and Stesmans, 2000), and MgO's barriers on GaN are 2.3 eV for holes and 0.1 for electrons, against a measured 1.2 and 2.8 (Supardan and colleagues, 2019)."], "quench_ps": 13.8, "partly_crystallised": true, "density_g_cm3": 4.775, "optical_permittivity_zz": 4.157, "gap_ev": {"r2scan": 2.433, "hse06": 3.137, "dielectric_dependent_pbe0": 3.786, "dielectric_dependent_pbe0_with_vibrations": 3.779}, "cations": {"Sr": {"anions_around": 5.667, "median_bond_angstrom": 2.525}, "Y": {"anions_around": 5.543, "median_bond_angstrom": 2.285}}, "largest_force_left_ev_angstrom": 0.044, "structure_from_learned_potential": {"lattice_angstrom": [[11.867, 0.0, 0.0], [0.0, 11.867, 0.0], [0.0, 0.0, 11.867]], "sites_fractional": [["O", 0.8458, 0.4827, 0.5458], ["Y", 0.4445, 0.2494, 0.2292], ["Y", 0.3177, 0.0342, 0.1221], ["Y", 0.7391, 0.5874, 0.4284], ["O", 0.5977, 0.3461, 0.5904], ["O", 0.5786, 0.345, 0.1203], ["Y", 0.0437, 0.7305, 0.3801], ["Y", 0.2946, 0.9099, 0.3848], ["Sr", 0.8165, 0.5535, 0.9237], ["Y", 0.0665, 0.4124, 0.8864], ["O", 0.1293, 0.0693, 0.7255], ["N", 0.1062, 0.3917, 0.2722], ["Y", 0.5563, 0.6253, 0.6892], ["Y", 0.4422, 0.1394, 0.5531], ["O", 0.3206, 0.4905, 0.4948], ["O", 0.2445, 0.0204, 0.9589], ["O", 0.8608, 0.2871, 0.3324], ["O", 0.6953, 0.6003, 0.0954], ["Y", 0.804, 0.7346, 0.1982], ["N", 0.6955, 0.7629, 0.3534], ["Y", 0.0703, 0.0564, 0.8987], ["Sr", 0.3151, 0.5485, 0.9164], ["O", 0.4117, 0.5155, 0.7299], ["O", 0.6729, 0.7776, 0.6116], ["N", 0.1549, 0.6638, 0.2432], ["Y", 0.9844, 0.5492, 0.6586], ["O", 0.4437, 0.2847, 0.9045], ["Y", 0.5313, 0.5243, 0.1745], ["O", 0.9649, 0.6731, 0.0442], ["Y", 0.0666, 0.7331, 0.8698], ["N", 0.2627, 0.188, 0.2041], ["O", 0.6933, 0.2496, 0.8287], ["Y", 0.5111, 0.3636, 0.7582], ["O", 0.3821, 0.0077, 0.7182], ["Y", 0.8643, 0.241, 0.9426], ["N", 0.6126, 0.0368, 0.5755], ["O", 0.4007, 0.4183, 0.2725], ["Y", 0.9173, 0.064, 0.2551], ["O", 0.1905, 0.8048, 0.7489], ["Y", 0.5096, 0.7374, 0.4002], ["N", 0.9449, 0.8624, 0.2494], ["Y", 0.2377, 0.4002, 0.6254], ["Y", 0.7392, 0.0905, 0.7156], ["O", 0.4958, 0.2373, 0.4033], ["Y", 0.1213, 0.2745, 0.117], ["O", 0.8183, 0.2153, 0.6103], ["Sr", 0.5992, 0.7415, 0.9741], ["O", 0.6564, 0.5064, 0.7832], ["O", 0.7369, 0.0382, 0.325], ["Sr", 0.3315, 0.8565, 0.8774], ["O", 0.2258, 0.8964, 0.2017], ["N", 0.4995, 0.0916, 0.1209], ["Y", 0.5834, 0.2091, 0.9977], ["N", 0.1498, 0.515, 0.754], ["O", 0.1561, 0.8335, 0.4832], ["O", 0.4426, 0.641, 0.0518], ["O", 0.891, 0.5767, 0.2967], ["N", 0.4012, 0.8226, 0.5282], ["O", 0.4968, 0.7622, 0.799], ["Y", 0.7641, 0.3754, 0.6791], ["O", 0.9249, 0.4, 0.0356], ["O", 0.4484, 0.8704, 0.2615], ["O", 0.9879, 0.1252, 0.0858], ["O", 0.8565, 0.9586, 0.6052], ["O", 0.0353, 0.1023, 0.3799], ["Y", 0.5169, 0.8927, 0.6592], ["Y", 0.0402, 0.5385, 0.1499], ["Y", 0.7343, 0.9193, 0.4707], ["Y", 0.8139, 0.8207, 0.7168], ["N", 0.9167, 0.6782, 0.772], ["Sr", 0.7755, 0.3954, 0.1904], ["Y", 0.8187, 0.9711, 0.9813], ["O", 0.1655, 0.454, 0.0343], ["Sr", 0.2535, 0.6748, 0.598], ["O", 0.5665, 0.5906, 0.5091], ["Sr", 0.9949, 0.1263, 0.5826], ["O", 0.9945, 0.8919, 0.9514], ["O", 0.7186, 0.9239, 0.8355], ["Sr", 0.7031, 0.2153, 0.4386], ["Y", 0.6039, 0.9658, 0.2112], ["O", 0.3688, 0.275, 0.6616], ["Y", 0.4952, 0.4273, 0.4504], ["N", 0.2853, 0.0689, 0.478], ["Y", 0.2255, 0.951, 0.6303], ["O", 0.4094, 0.6321, 0.2906], ["O", 0.6386, 0.4719, 0.3283], ["O", 0.0753, 0.5818, 0.4944], ["O", 0.1058, 0.2413, 0.9166], ["Y", 0.3208, 0.7328, 0.1645], ["O", 0.2154, 0.7353, 0.9967], ["O", 0.105, 0.3119, 0.5251], ["O", 0.9066, 0.4108, 0.7925], ["Y", 0.0714, 0.8254, 0.1189], ["Y", 0.2495, 0.511, 0.3263], ["Sr", 0.2991, 0.1694, 0.8262], ["O", 0.8917, 0.0916, 0.8444], ["Y", 0.1839, 0.1985, 0.3813], ["O", 0.7537, 0.1362, 0.0428], ["O", 0.7076, 0.8676, 0.0931], ["Y", 0.979, 0.4041, 0.4094]]}, "structure_after_r2scan": {"lattice_angstrom": [[11.913, 0.064, 0.01], [0.064, 11.788, -0.063], [0.01, -0.063, 11.824]], "sites_fractional": [["O", 0.845, 0.4808, 0.5414], ["Y", 0.444, 0.2479, 0.2259], ["Y", 0.3213, 0.0269, 0.1263], ["Y", 0.7383, 0.5861, 0.424], ["O", 0.5954, 0.3468, 0.5875], ["O", 0.5793, 0.3438, 0.119], ["Y", 0.0443, 0.7363, 0.3833], ["Y", 0.2947, 0.9108, 0.3873], ["Sr", 0.8162, 0.5583, 0.923], ["Y", 0.0652, 0.4125, 0.89], ["O", 0.1337, 0.0711, 0.7308], ["N", 0.1042, 0.3884, 0.2728], ["Y", 0.5551, 0.6273, 0.6867], ["Y", 0.4443, 0.1407, 0.5536], ["O", 0.3178, 0.4839, 0.4928], ["O", 0.246, 0.018, 0.9634], ["O", 0.8628, 0.2726, 0.3248], ["O", 0.6934, 0.6001, 0.093], ["Y", 0.8061, 0.7342, 0.1959], ["N", 0.6927, 0.7629, 0.3497], ["Y", 0.0717, 0.0574, 0.9043], ["Sr", 0.3142, 0.5432, 0.9185], ["O", 0.4102, 0.5185, 0.7276], ["O", 0.6774, 0.7769, 0.6126], ["N", 0.151, 0.6625, 0.2447], ["Y", 0.9857, 0.5447, 0.6573], ["O", 0.4429, 0.294, 0.9076], ["Y", 0.5314, 0.5239, 0.1721], ["O", 0.9612, 0.6753, 0.0482], ["Y", 0.0669, 0.733, 0.8701], ["N", 0.2647, 0.1834, 0.2063], ["O", 0.6885, 0.2513, 0.8214], ["Y", 0.5111, 0.3664, 0.7582], ["O", 0.3857, 0.0081, 0.7228], ["Y", 0.8554, 0.2534, 0.9232], ["N", 0.6143, 0.0369, 0.5722], ["O", 0.3998, 0.418, 0.2687], ["Y", 0.9183, 0.0746, 0.2621], ["O", 0.1911, 0.8047, 0.7505], ["Y", 0.5083, 0.7385, 0.398], ["N", 0.9434, 0.8596, 0.2568], ["Y", 0.2393, 0.3981, 0.6286], ["Y", 0.7398, 0.0898, 0.7103], ["O", 0.4931, 0.2361, 0.4008], ["Y", 0.1231, 0.2698, 0.1183], ["O", 0.8178, 0.2161, 0.6058], ["Sr", 0.5966, 0.7438, 0.9777], ["O", 0.6552, 0.5082, 0.7807], ["O", 0.7365, 0.0378, 0.325], ["Sr", 0.3322, 0.8531, 0.8785], ["O", 0.2223, 0.8948, 0.207], ["N", 0.5016, 0.0885, 0.1159], ["Y", 0.5827, 0.2089, 0.9955], ["N", 0.1486, 0.513, 0.7568], ["O", 0.159, 0.8352, 0.4862], ["O", 0.4407, 0.6405, 0.0513], ["O", 0.8863, 0.5671, 0.2925], ["N", 0.4028, 0.8217, 0.5314], ["O", 0.5021, 0.7656, 0.7999], ["Y", 0.7607, 0.3786, 0.6725], ["O", 0.922, 0.4027, 0.0321], ["O", 0.4463, 0.8736, 0.2592], ["O", 0.9985, 0.112, 0.0936], ["O", 0.8575, 0.958, 0.6051], ["O", 0.0392, 0.105, 0.3865], ["Y", 0.5203, 0.8943, 0.6598], ["Y", 0.0355, 0.5372, 0.1525], ["Y", 0.7377, 0.9162, 0.4683], ["Y", 0.8164, 0.8215, 0.7185], ["N", 0.9186, 0.6758, 0.7711], ["Sr", 0.7751, 0.3876, 0.1853], ["Y", 0.8204, 0.9807, 0.9825], ["O", 0.1638, 0.454, 0.0372], ["Sr", 0.2527, 0.6741, 0.597], ["O", 0.5665, 0.5913, 0.5057], ["Sr", 0.9976, 0.1283, 0.5896], ["O", 0.9912, 0.8928, 0.9497], ["O", 0.7219, 0.931, 0.8345], ["Sr", 0.7006, 0.2143, 0.4358], ["Y", 0.605, 0.9641, 0.2126], ["O", 0.3703, 0.2739, 0.6665], ["Y", 0.4944, 0.4285, 0.4464], ["N", 0.2873, 0.0706, 0.482], ["Y", 0.2299, 0.9525, 0.6336], ["O", 0.4073, 0.6319, 0.2914], ["O", 0.6391, 0.4675, 0.3256], ["O", 0.0719, 0.5861, 0.496], ["O", 0.1102, 0.2421, 0.9198], ["Y", 0.3146, 0.7301, 0.1649], ["O", 0.2124, 0.7348, 0.9979], ["O", 0.1032, 0.3146, 0.5287], ["O", 0.9036, 0.404, 0.7913], ["Y", 0.0668, 0.83, 0.1217], ["Y", 0.2472, 0.5083, 0.3249], ["Sr", 0.3025, 0.169, 0.8328], ["O", 0.8949, 0.0972, 0.8414], ["Y", 0.1865, 0.1993, 0.3853], ["O", 0.758, 0.1515, 0.038], ["O", 0.7123, 0.8711, 0.0917], ["Y", 0.9759, 0.3973, 0.4067]]}, "run_times": ["r²SCAN and HSE06 on the channel's crystal in our DFT code (4 atoms): 11 s on 16 vCPUs (Intel Xeon).", "melt, quench and vibrations of the glass with PET-MAD, 6 runs (100 atoms): 846 to 2,064 s each on 4 vCPUs (AMD EPYC, Intel Xeon).", "r²SCAN relaxation of the glass in our DFT code, 6 runs (100 atoms): 187 to 1,008 s each on 16 vCPUs (Intel Xeon).", "levels of the glass in our DFT code, once with HSE06 and twice with dielectric-dependent PBE0, 6 runs (100 atoms): 358 to 815 s each on 16 vCPUs (Intel Xeon).", "melt and quench of the insulator on the channel with PET-MAD, 10 runs (281 atoms): 1,152 to 2,495 s each on 16 vCPUs (AMD EPYC, Intel Xeon).", "r²SCAN relaxation of the stack in our DFT code, 10 runs (371 atoms): 714 to 1,581 s each on 16 vCPUs (Intel Xeon)."]}